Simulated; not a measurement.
{"formula": "Ba2V2Te2O11", "space_group": "P2_1/m", "property": "elastic stiffness", "method": {"name": "r²SCAN, from the stresses under strains of about 1% with the atoms relaxed, at 0 K", "program": "dft", "known_error": "In our tests of r²SCAN on semiconductors and insulators without moments, the bulk modulus was typically 6% from the measured one (167 crystals), and the shear modulus 4%, mostly too high (57)."}, "notes": ["The constants are the independent ones, in Voigt's notation, with x along a and y in the plane of a and b.", "The first three moduli are a polycrystal's, as Hill's means of Reuss's and Voigt's bounds, and they give the sound speeds and the Debye temperature. The hydrostatic bulk modulus is a single crystal's, in the limit of zero pressure. The minimum conductivity is Cahill's estimate of what vibrations alone would carry in the same solid fully disordered, at high temperature, and isn't the crystal's.", "An elastically stable crystal can still have unstable vibrations.", "The values leave out spin–orbit coupling.", "The remaining notes are on the crystal's structure and ground state.", "In our tests on thirteen oxides of pentavalent V, the gap in r²SCAN was from 13% narrower than the measured one to 30% wider, and more often wider."], "values": {"bulk_modulus_GPa": 45.7, "shear_modulus_GPa": 23.5, "young_modulus_GPa": 60.1, "poisson_ratio": 0.28, "elastically_stable": true, "elastic_constants_GPa": {"C11": 72.3, "C12": 24.0, "C13": 21.9, "C22": 104, "C23": 33.8, "C33": 83.4, "C44": 26.5, "C55": 20.6, "C66": 16.0, "C15": -6.0, "C25": 7.8, "C35": 5.8, "C46": 0.2}, "density_g_per_cm3": 4.83, "hydrostatic_bulk_modulus_GPa": 44.9, "bulk_modulus_bounds_GPa": [44.9, 46.6], "shear_modulus_bounds_GPa": [22.3, 24.6], "universal_anisotropy_index": 0.57, "bulk_over_shear_modulus": 1.95, "young_moduli_along_x_y_z_GPa": [60.4, 84.5, 68.2], "linear_compressibilities_along_x_y_z_per_TPa": [9.82, 4.99, 7.47], "longitudinal_sound_speed_km_per_s": 3.99, "transverse_sound_speed_km_per_s": 2.2, "mean_sound_speed_km_per_s": 2.46, "debye_temperature_K": 288, "minimum_lattice_thermal_conductivity_W_per_m_K": 0.73}, "structure": {"cell": {"a": 7.525, "b": 7.684, "c": 9.629, "beta": 93.81}, "sites": [["Ba", "2e", 0.1313, 0.25, 0.3556], ["Ba", "2e", 0.8662, 0.25, 0.9275], ["V", "2e", 0.3887, 0.25, 0.0754], ["V", "2e", 0.6854, 0.25, 0.5131], ["Te", "4f", 0.289, 0.0359, 0.7382], ["O", "2e", 0.1959, 0.25, 0.6464], ["O", "2e", 0.3385, 0.25, 0.8896], ["O", "2e", 0.4846, 0.25, 0.4346], ["O", "2e", 0.6145, 0.25, 0.1175], ["O", "2e", 0.6787, 0.25, 0.6832], ["O", "4f", 0.082, 0.5195, 0.8195], ["O", "4f", 0.1949, 0.5676, 0.5507], ["O", "4f", 0.2957, 0.0751, 0.1422]], "relaxed_in": "r²SCAN", "starting_structure": "a measured one from the Crystallography Open Database"}, "ground_state": {"method": "r²SCAN", "program": "dft", "energy_above_hull_meV_per_atom": 2, "magnetic_order": "none"}, "run_times": {"this_property": ["r²SCAN relaxation in a fixed cell for the elastic constants, 9 runs (34 atoms, 36 k-points): from 28 s (4 steps) to 75 s (10 steps) on 16 vCPUs (AMD EPYC), summing to 8.6 min."]}}